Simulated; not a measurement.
{"formula": "TlSnHF6", "space_group": "P1", "property": "band gap", "method": {"name": "HSE06, without phonons or spin–orbit coupling, but for the values that name the coupling", "program": "dft"}, "notes": ["The change that spin–orbit coupling makes to the gap is from HSE06 made self-consistent with it.", "In our tests on five halides of Tl or Pb, HSE06's gap with the coupling was 0.4 to 1.0 eV narrower than the measured one.", "Coordinates of k are in the reciprocal axes of the conventional cell."], "caution": "The crystal's structure or ground state is in some doubt; see the notes after the results.", "values": {"band_gap_eV": 5.5, "gap_type": "indirect", "valence_top_at": "zone-boundary point k = (−0.5, 0.5, 0.5)", "conduction_bottom_at": "zone-boundary point k = (0, 0, 0.5)", "least_direct_gap_eV": 5.75, "least_direct_gap_at": "zone-boundary point k = (0, 0, 0.5)", "band_gap_with_spin_orbit_eV": 5.44, "least_direct_gap_with_spin_orbit_eV": 5.69}, "structure": {"cell": {"a": 4.787, "b": 5.668, "c": 5.665, "alpha": 91.78, "beta": 93.47, "gamma": 111.65}, "sites": [["Tl", "1a", 0, 0, 0], ["Sn", "1a", 0.7479, 0.3597, 0.5492], ["H", "1a", 0.322, 0.6364, 0.4712], ["F", "1a", 0.1198, 0.6389, 0.3931], ["F", "1a", 0.4697, 0.1002, 0.7279], ["F", "1a", 0.5646, 0.6271, 0.5698], ["F", "1a", 0.5481, 0.2682, 0.2337], ["F", "1a", 0.9929, 0.5204, 0.8393], ["F", "1a", 0.9833, 0.1501, 0.4928]], "relaxed_in": "r²SCAN", "starting_structure": "a calculated one from the Alexandria database"}, "ground_state": {"method": "r²SCAN", "program": "dft", "energy_above_hull_meV_per_atom": 27, "band_gap_eV": 4.74, "band_gap_with_spin_orbit_eV": 4.68, "magnetic_order": "none"}, "notes_on_the_results": {"notes": ["The remaining notes are on the crystal's structure and ground state.", "The crystal's relaxation moved far from the starting structure."], "on_the_method": {"known_error": "In our tests on ten ionic halides to which it gave 4 to 6 eV, HSE06 was 1.1 to 2.6 eV narrower than the measured band gap."}}, "run_times": {"this_property": ["HSE06 single point with band energies, 2 runs (9 atoms): 12 s (36 k-points, bands at 3 k-points) and 15 s (48 k-points, bands at 5 k-points) on 16 vCPUs (Intel Xeon).", "HSE06+SOC single point with band energies (9 atoms, 36 k-points, bands at 3 k-points): 80 s on 16 vCPUs (Intel Xeon).", "Together these used 29 vCPU-minutes."]}}